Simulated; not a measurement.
{"material": "amorphous In₆₄Zn₃₁W₅ oxide", "family": "amorphous oxide semiconductors", "design": {"base": "In", "second": "W", "second_percent": 5, "third": "Zn", "third_percent": 31, "fourth": null, "fourth_percent": 0}, "nominal_atomic_percent": {"In": 26.45, "O": 58.68, "W": 2.07, "Zn": 12.81}, "method": "One cell of this glass, which learned potentials quenched from the melt and DFT then relaxed. One cell's values scatter about the glass's. Springs kept the hot anions from pairing. So fast a quench leaves more disorder than a real glass has, and the composition may really crystallise or unmix. VASP then calculated the cells in r²SCAN+rVV10 at one k-point, without spin. A cell counts as relaxed if no force is over 0.15 eV/Å. A learned potential proposes how the ions follow a strain or a field, and directions in which it slides are pinned. That can leave one cell's modulus a fifth too high. The moduli are Voigt's averages, an upper bound. Neighbours are counted within 1.32 times the cation's usual distance to its three nearest anions, and their means are over the cations. The mean bond length averages each kind of bond's median. The formation energy is from the elements' crystals and molecules, whose runs had their own cutoff and k-meshes, with no correction. The electrons' responses are plain r²SCAN's. ε∞ is from our DFT code, by perturbation theory on a 3×3×3 mesh, with the cells as VASP had relaxed them. The ions' part of κ is VASP's, with Born charges from a finite field at one k-point. The spectrum is VASP's, of independent electrons on a 3×3×3 mesh, with the empty bands raised by HSE06's shift. Tauc's line is fitted where α is 30,000 to 200,000 per cm, and no gap is given where it ends well below the cells' lowest transitions. The index is at 633 nm, from our DFT code's ε∞, with that spectrum's dispersion.", "check_against_measurements": {"summary": "Against measurements on dense films and bulk glasses of oxides and oxynitrides, this method's mean error, and its root-mean-square error in a change, were: density 1% low and 5% (45 cases); Young's modulus 18% low and 21% (29 cases); index 1% high and 3% (34 cases); dielectric constant κ 3% low and 37% (76 cases); Tauc gap 13% low and 23% (31 cases, and 1 with no value). Over amorphous materials of all sorts, they were 1% high and 2% for 50 bond lengths, and 1% high and 13% for 53 coordination numbers. No formation energy or thermal conductivity was compared. Those cases had ε∞ from VASP's finite field at one k-point, so the index and κ with our DFT code's ε∞ haven't been compared with measurements.", "properties": {"density": {"bar": "met", "least_change_taken_as_resolved": "12%"}, "Young's modulus": {"bar": "missed, with an error in a change of 21% (23% among films), against a bar of 11% and 64% for predicting no change", "least_change_taken_as_resolved": "26%"}, "refractive index": {"bar": "missed, with an error in a change of 4.1% among films, against a bar of 3.5% and 19% for predicting no change", "least_change_taken_as_resolved": "7%"}, "dielectric constant κ": {"bar": "missed, with an error in a change of 37% (45% among films), against a bar of 15% and 90% for predicting no change", "least_change_taken_as_resolved": "57%"}, "mean bond length": {"bar": "missed, with an error in a change of 2.7% among films, against a bar of 2% and 22% for predicting no change", "least_change_taken_as_resolved": "4%"}, "mean coordination number": {"bar": "missed, with an error in a change of 13% (15% among films), against a bar of 10% and 69% for predicting no change", "least_change_taken_as_resolved": "17%"}}}, "atoms_in_the_cell": {"In": 26, "O": 58, "W": 2, "Zn": 13}, "density_g_per_cm3": 6.54, "youngs_modulus_gpa": 82.799, "mean_coordination": 5.049, "mean_bond_length_angstrom": 2.089, "formation_energy_ev_per_atom": -1.727, "static_dielectric_constant": 15.763, "refractive_index": 2.208, "bulk_modulus_gpa": 92.454, "shear_modulus_gpa": 30.649, "electronic_dielectric_constant": 4.53, "hse06_gap_between_levels_at_gamma_ev": 2.163, "failures": [], "structure_from_the_learned_potential": {"cubic_cell_side_angstrom": 10.953, "positions_angstrom": {"In": [[4.971, 5.514, 10.723], [3.25, 10.685, 5.276], [10.909, 7.902, 8.793], [7.759, 3.944, 10.024], [4.27, 8.068, 8.174], [7.379, 10.936, 5.753], [2.223, 0.984, 2.025], [3.313, 7.971, 3.182], [1.022, 0.041, 9.853], [9.235, 7.739, 6.133], [8.649, 10.042, 9.239], [10.24, 4.557, 7.138], [9.662, 1.539, 0.573], [8.275, 8.106, 3.198], [7.299, 4.136, 5.843], [3.793, 3.916, 2.612], [7.093, 2.254, 3.16], [9.154, 1.645, 7.806], [4.686, 0.354, 8.265], [5.534, 10.567, 2.814], [10.005, 5.062, 3.736], [2.259, 5.598, 8.676], [2.103, 2.235, 7.382], [9.72, 0.447, 3.656], [0.193, 9.068, 1.376], [5.741, 7.547, 5.221]], "O": [[0.635, 1.312, 3.261], [0.935, 5.272, 10.427], [9.634, 3.874, 0.225], [6.972, 10.293, 10.435], [3.68, 4.216, 9.568], [6.322, 5.054, 9.026], [10.833, 3.906, 5.231], [9.984, 10.392, 10.935], [6.01, 7.428, 7.27], [9.001, 1.939, 2.41], [2.911, 6.913, 7.072], [0.088, 8.688, 6.686], [6.752, 2.073, 5.356], [5.987, 1.237, 1.583], [1.577, 9.015, 9.37], [0.114, 5.326, 1.94], [4.638, 9.587, 9.756], [3.113, 2.615, 1.182], [8.93, 5.797, 9.782], [7.687, 8.833, 5.268], [5.331, 2.007, 9.367], [1.447, 0.882, 5.936], [4.029, 1.495, 6.538], [9.463, 0.604, 5.735], [3.552, 6.966, 9.868], [6.752, 6.764, 3.593], [0.684, 1.789, 0.065], [6.503, 4.433, 0.791], [3.76, 0.652, 3.451], [10.4, 0.045, 8.349], [4.389, 9.003, 1.314], [5.267, 4.341, 6.349], [2.896, 3.493, 4.427], [6.309, 7.386, 10.512], [8.124, 4.196, 3.871], [6.904, 9.026, 1.746], [4.145, 9.782, 6.984], [3.976, 6.492, 4.476], [8.845, 8.179, 8.348], [0.105, 2.876, 8.227], [0.349, 6.147, 7.83], [1.826, 10.31, 0.824], [4.838, 9.183, 4.195], [2.058, 9.071, 4.523], [8.266, 1.854, 9.989], [10.55, 7.524, 10.952], [8.491, 5.84, 6.63], [9.841, 7.039, 4.252], [8.381, 3.494, 7.614], [3.726, 5.653, 1.521], [7.449, 0.188, 7.804], [8.67, 6.349, 1.593], [5.59, 3.68, 3.501], [1.888, 7.764, 1.635], [2.701, 1.116, 9.075], [9.817, 9.494, 2.847], [2.433, 4.209, 7.105], [7.404, 0.107, 3.694]], "W": [[5.907, 8.963, 0.206], [9.894, 5.805, 0.426]], "Zn": [[3.587, 2.423, 10.331], [5.038, 3.812, 8.171], [2.812, 8.605, 10.902], [1.872, 5.875, 1.087], [6.506, 1.298, 10.742], [1.174, 2.566, 4.624], [6.794, 5.154, 2.594], [0.08, 10.592, 6.467], [1.767, 7.95, 6.014], [4.771, 2.711, 5.214], [7.447, 6.543, 8.289], [0.464, 3.438, 10.108], [3.407, 5.144, 5.713]]}}, "structure_relaxed_by_dft": {"cubic_cell_side_angstrom": 10.921, "positions_angstrom": {"In": [[4.969, 5.498, 10.679], [3.226, 10.645, 5.265], [10.876, 7.901, 8.766], [7.747, 3.913, 9.953], [4.221, 8.081, 8.148], [7.314, 10.884, 5.741], [2.219, 1.018, 2.007], [3.295, 7.942, 3.152], [1.053, 0.046, 9.815], [9.2, 7.703, 6.127], [8.614, 10.032, 9.234], [10.215, 4.543, 7.124], [9.666, 1.554, 0.58], [8.254, 8.058, 3.196], [7.259, 4.144, 5.828], [3.772, 3.974, 2.626], [7.058, 2.258, 3.154], [9.111, 1.634, 7.759], [4.82, 0.375, 8.207], [5.501, 10.526, 2.807], [9.972, 5.027, 3.702], [2.253, 5.594, 8.637], [2.13, 2.219, 7.376], [9.661, 0.45, 3.654], [0.194, 9.061, 1.385], [5.698, 7.487, 5.216]], "O": [[0.613, 1.288, 3.242], [0.925, 5.27, 10.383], [9.618, 3.844, 0.203], [6.99, 10.272, 10.477], [3.655, 4.208, 9.527], [6.299, 5.043, 8.997], [10.773, 3.875, 5.217], [9.981, 10.371, 10.916], [5.965, 7.409, 7.263], [8.965, 1.955, 2.403], [2.907, 6.889, 7.028], [0.077, 8.66, 6.658], [6.729, 2.066, 5.368], [5.942, 1.239, 1.59], [1.609, 8.993, 9.306], [0.139, 5.275, 1.926], [4.686, 9.577, 9.719], [3.124, 2.654, 1.192], [8.921, 5.771, 9.74], [7.658, 8.796, 5.256], [5.363, 2.048, 9.339], [1.444, 0.878, 5.923], [4.035, 1.5, 6.528], [9.402, 0.594, 5.747], [3.541, 6.956, 9.837], [6.735, 6.713, 3.608], [0.727, 1.788, 0.076], [6.491, 4.391, 0.777], [3.741, 0.661, 3.455], [10.355, 0.036, 8.329], [4.37, 8.966, 1.311], [5.229, 4.347, 6.32], [2.857, 3.491, 4.41], [6.324, 7.349, 10.479], [8.094, 4.176, 3.862], [6.871, 8.966, 1.776], [4.16, 9.779, 6.955], [3.937, 6.445, 4.425], [8.803, 8.17, 8.334], [0.099, 2.85, 8.203], [0.344, 6.148, 7.796], [1.848, 10.285, 0.82], [4.817, 9.143, 4.196], [2.04, 9.039, 4.492], [8.272, 1.811, 9.945], [10.527, 7.511, 10.911], [8.456, 5.817, 6.624], [9.829, 7.0, 4.248], [8.336, 3.487, 7.619], [3.741, 5.692, 1.509], [7.314, 0.169, 7.804], [8.675, 6.31, 1.605], [5.561, 3.673, 3.504], [1.852, 7.739, 1.637], [2.749, 1.1, 9.053], [9.781, 9.466, 2.855], [2.358, 4.201, 7.071], [7.377, 0.113, 3.681]], "W": [[5.899, 8.927, 0.21], [9.896, 5.781, 0.407]], "Zn": [[3.598, 2.415, 10.311], [5.033, 3.789, 8.138], [2.799, 8.582, 10.883], [1.881, 5.86, 1.069], [6.504, 1.31, 10.737], [1.152, 2.549, 4.612], [6.782, 5.136, 2.562], [0.083, 10.558, 6.45], [1.728, 7.895, 5.967], [4.739, 2.7, 5.181], [7.414, 6.553, 8.295], [0.488, 3.424, 10.066], [3.365, 5.131, 5.7]]}}, "run_times": ["r²SCAN response to a field in our DFT code, 4 runs (97 to 99 atoms): 28 to 36 s each on one H100."]}